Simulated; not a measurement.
{"formula": "Sb2Se3", "space_group": "C2/m", "property": "point defect", "of": {"defect": "Se vacancy", "site": ["Se", "4i", 0.1245, 0, 0.9616]}, "method": {"name": "DD-RSH-CAM supercell at one k-point, with the atoms held where r²SCAN+rVV10 left them after a search in PBEsol, and corrected for its size", "program": "VASP 6.6.1, with our DFT code for the band gap and the permittivities, our DFT code for the step to the valence-band top, and pydefect 0.10.1 for the correction", "known_error": "Seven anion vacancies' levels were 0.2 eV from measured ones on average. Any check of this hybrid's levels against measurement, here or in the notes, used r²SCAN's step from the supercell's highest filled level to the valence-band top. None was repeated with the hybrid's own step, which is used here. That step is calculated in our DFT code, and is taken to be the same in VASP."}, "notes": ["Charges from +2 to 0 were calculated, in a supercell of 50 atoms whose images lie 9.9 Å apart. There, at one mean-value k-point, away from Γ, VASP relaxed nine defect structures with PBEsol, and then, with r²SCAN+rVV10, the best at each charge that the defect held. A relaxation stops, often at its first step in the second functional, once it is predicted to gain under 4 meV more in the first or 8 meV in the second, and that gain is counted. One that runs out of steps may have up to 50 meV left. The size correction (after Kumagai and Oba) uses a static permittivity of 19 to 121 by axis. Of three sites it is on the one that is lowest at a charge of +2, by 0.05 and 0.45 eV in PBEsol. Its other charges were started only there, and on another site its levels may differ.", "The remaining notes are on the crystal's structure and ground state.", "Without spin–orbit coupling, a narrow gap in r²SCAN+rVV10 of a compound of Sb, Te, Hg or Tl can be too wide as well as too narrow."], "caution": "Some of these results are doubtful; see the notes after them.", "structure": {"cell": {"a": 14.096, "b": 4, "c": 9.913, "beta": 96.68}, "sites": [["Sb", "4i", 0.1142, 0, 0.4524], ["Sb", "4i", 0.3044, 0, 0.8632], ["Se", "4i", 0.1245, 0, 0.9616], ["Se", "4i", 0.2761, 0, 0.3452], ["Se", "4i", 0.4689, 0, 0.7088]], "relaxed_in": "r²SCAN+rVV10", "starting_structure": "a guess, made by putting other elements into another crystal's structure, and relaxing or resizing it with learned potentials"}, "values": {"host_band_gap_eV": 0.73, "stable_charges": [2, 0], "further_charges_may_be_stable": true, "transition_levels": [{"charges": "+2/0", "above_valence_band_eV": 0.54, "below_conduction_band_eV": 0.19}]}, "ground_state": {"method": "r²SCAN+rVV10", "program": "our DFT code", "energy_above_hull_meV_per_atom": 16, "magnetic_order": "none"}, "notes_on_the_results": {"notes": ["VASP then ran DD-RSH-CAM on three of the defect's structures and on the perfect cell, with the atoms held. Those are the states that were stable in r²SCAN or might become so, and the hybrid hasn't tested any other charge. The valence-band top is the perfect cell's highest level, moved by DD-RSH-CAM's own step from its k-point to the true top, and the gap of 0.7 eV is DD-RSH-CAM's by our DFT code. These values leave out spin–orbit coupling, which narrows the ground state's gap by 0.07 eV. The step from the perfect cell's highest filled level to the valence-band top is 0.29 eV, by two DD-RSH-CAM runs in our DFT code on r²SCAN+rVV10's structures: the perfect supercell at its one k-point, and the crystal's own cell on a k-mesh. Having only one k-point shifts that level, usually downwards through the exact exchange, and counting the step from it cancels that error. DD-RSH-CAM's share of exact exchange falls from 100% at short range to 6% at long range, which is the inverse of the crystal's electronic permittivity, and is half way between at 0.4 Å.", "As the Fermi level rises through the gap, the defect's charge seems to go from +2 to 0. (+2/0) lies 0.54 eV above the valence-band top and 0.19 eV below the conduction-band bottom. It takes more than one electron at once (negative U), and there the charge +1 lies 0.17 eV higher. No negative state was found to be stable in the gap.", "Counting from the valence-band top, the study from r²SCAN+rVV10's energies, in HSE06's gap of 0.8 eV, has (+2/0) at 0.47 eV. That puts (+2/0) 0.37 eV below HSE06's conduction-band bottom.", "At a charge of +2, its 3 nearest Sb (at first 2.76 to 2.82 Å away) move by up to 0.1 Å outwards and 0.1 Å inwards. At a charge of 0, its 3 nearest Sb (at first 2.76 to 2.82 Å away) move by up to 0.5 Å inwards.", "No run was made at a negative charge, since the search stops where PBEsol shows no level of the defect's own for more electrons, so such a state isn't ruled out.", "The study in r²SCAN has these doubts, which the hybrid hasn't tested. With the Fermi level at the conduction-band bottom, Sb on Se's site and a distant vacancy of Sb together cost 1.2 eV less, so there this vacancy may turn into such a pair. A separate search, for the crystal's doping limits, found this defect lower, with a formation energy at the valence-band top of 1.90 eV at a charge of −2, though perhaps on another site. So a stable charge or a level may be missing or wrong here.", "The remaining notes are on the crystal's structure and ground state.", "The crystal lies 16 meV per atom above another structure of this formula, a measured one (COD 1537807) in space group Pnma, whose strongest bonds, judged by their lengths, form chains."]}, "run_times": {"this_property": ["Our DFT code, r²SCAN DFPT permittivity and Born charges with their ground state (10 atoms, 144 k-points, further k-points of its own for the field's response): 1.7 min on 16 vCPUs (AMD EPYC).", "Our DFT code, RPA@r²SCAN dielectric matrix at one q-point with its ground state (10 atoms, 3 k-points, 1,158 empty bands, 150 eV screening cutoff): 29 s on 16 vCPUs (AMD EPYC).", "Our DFT code, DD-RSH-CAM single point (10 atoms, 60 k-points): 1.8 min on 16 vCPUs (AMD EPYC).", "Our DFT code, DD-RSH-CAM's screened stand-in single point with band energies (10 atoms, 60 k-points, bands at 7 k-points): 3.9 min on 16 vCPUs (AMD EPYC).", "Our DFT code, r²SCAN single point, 2 runs (10 atoms): 9 s (40 k-points) and 14 s (144 k-points) on 4 vCPUs (AMD EPYC).", "Our DFT code, r²SCAN single point with band energies (10 atoms, 96 k-points, bands at 141 k-points): 16 s on 16 vCPUs (AMD EPYC).", "Our DFT code, r²SCAN single point with band energies, 4 runs (10 atoms): from 12 s (96 k-points, bands at 10 k-points) to 18 s (96 k-points, bands at 39 k-points) on 4 vCPUs (AMD EPYC), summing to 61 s.", "Our DFT code, HSE06 single point with band energies (10 atoms, 60 k-points, bands at 7 k-points): 3.3 min on 16 vCPUs (AMD EPYC).", "Our DFT code, r²SCAN DFPT Γ-point phonons, permittivity and Born charges with their ground state (10 atoms, 144 k-points, further k-points of its own for the field's response): 2.8 min on 16 vCPUs (AMD EPYC).", "pydefect, finite-size charge corrections, 10 runs: 2 to 4 s each on 4 vCPUs, summing to 33 s.", "Our DFT code, DD-RSH-CAM single point of the perfect supercell for the step to the valence-band top (50 atoms, 1 k-point): 14 s on 16 vCPUs (Intel Xeon).", "Our DFT code, DD-RSH-CAM single point with band edges for the step to the valence-band top (10 atoms, 84 k-points): 35 s on 16 vCPUs (Intel Xeon).", "Its runs, timed or not, include those on the perfect crystal, and the semilocal search for the defect's structures."]}}